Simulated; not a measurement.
{"formula": "Sc3Zn2Al4", "space_group": "C2/m", "property": "plasma frequency and Fermi velocity", "method": {"name": "r²SCAN", "program": "The DFT code and BoltzTraP2 26.3.1", "known_error": "In our tests on 28 metals, its plasma frequencies missed the measured ones by 13% in the median and were mostly too high, most of all in the magnets Fe and FeSn, at 1.7 and 2.6 times the measured."}, "notes": ["BoltzTraP2 interpolated the bands from 988 irreducible k-points. The sums over the Fermi surface are at 300 K, without spin–orbit coupling. The plasma frequency is Drude's, unscreened. All electrons are taken to have one mean free path λ, which isn't calculated. Correlations that make electrons heavier are left out."], "structure": {"cell": {"a": 9.961, "b": 4.389, "c": 8.256, "beta": 116.92}, "sites": [["Sc", "2a", 0, 0, 0], ["Sc", "4i", 0.3338, 0, 0.334], ["Zn", "4i", 0.3886, 0, 0.7205], ["Al", "4i", 0.0527, 0, 0.3827], ["Al", "4i", 0.2746, 0, 0.9365]], "relaxed_in": "r²SCAN", "starting_structure": "a calculated one from the Alexandria database"}, "values": {"plasma_frequency_eV": 4.17, "rms_fermi_velocity_1e5_m_per_s": 5.13, "resistivity_times_mean_free_path_1e-16_ohm_m2": 15.6, "lowest_plasma_frequency_eV": 3.88, "highest_plasma_frequency_eV": 4.65, "resistivity_times_mean_free_path_along_best_axis_1e-16_ohm_m2": 13.1, "resistivity_times_mean_free_path_along_worst_axis_1e-16_ohm_m2": 17.7}, "ground_state": {"method": "r²SCAN", "program": "dft", "energy_above_hull_meV_per_atom": 12, "magnetic_order": "none"}, "notes_on_the_results": {"notes": ["The plasma frequency is 4.65 eV at 10° from the normal to the bc plane, 3.95 along b and 3.88 at 10° from c, with a root mean square of 4.17. On their own k-mesh, these sums have 0.45 states per eV and atom at the Fermi level.", "The resistivity times λ is 13.1 × 10⁻¹⁶ Ω m² at 5° from the normal to the bc plane, 16.9 along b and 17.7 at 5° from c, with a harmonic mean of 15.6."]}, "run_times": {"this_property": ["r²SCAN single point with band energies, 5 runs (9 atoms, 288 k-points): from 6 s (bands at 134 k-points) to 12 s (bands at 988 k-points) on 16 vCPUs (AMD EPYC), summing to 47 s.", "BoltzTraP2, band interpolation and Boltzmann transport, 3 runs (9 atoms, 7 bands): from 5 s (134 irreducible k-points) to 7 s (988 irreducible k-points) on 4 vCPUs (AMD EPYC), summing to 17 s.", "Together these used 14 vCPU-minutes."]}}